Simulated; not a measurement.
{"formula": "Sr2PbMnBr8", "space_group": "P2/m", "property": "altermagnetism and spin splitting", "method": {"name": "r²SCAN+U+rVV10 (U = 1.7 eV on Mn)", "program": "dft", "known_error": "Its classing of a given order agreed with a second analysis for all 137 antiferromagnets in our tests, so it is as sure as the calculated order and structure."}, "notes": ["In the calculated order, spins are opposed in all of the Mn–Mn pairs at 6.62 Å and in none at 6.95 Å. The real crystal's pattern can be another.", "The values leave out spin–orbit coupling.", "The remaining notes are on the crystal's structure and ground state.", "In our tests on five chlorides and bromides, the gap in r²SCAN with a U was up to 1.5 eV too narrow.", "With spin–orbit coupling a gap in r²SCAN+U+rVV10 is usually too narrow, so it needn't be nearer the real one than the gap without.", "r²SCAN+U+rVV10 can choose the wrong magnetic order, or give one to a crystal that really has none."], "values": {"is_altermagnet": false, "largest_spin_moment_within_a_sphere_μB": 4.59}, "structure": {"cell": {"a": 6.623, "b": 8.839, "c": 6.945, "beta": 89.85}, "sites": [["Sr", "2i", 0, 0.26, 0], ["Pb", "1g", 0.5, 0, 0.5], ["Mn", "1h", 0.5, 0.5, 0.5], ["Br", "2m", 0.252, 0, 0.8587], ["Br", "2n", 0.2692, 0.5, 0.8264], ["Br", "4o", 0.2654, 0.2749, 0.358]], "relaxed_in": "r²SCAN+U+rVV10 (U = 1.7 eV on Mn)", "starting_structure": "a calculated one from the Alexandria database"}, "ground_state": {"method": "r²SCAN+U+rVV10", "program": "dft", "energy_above_hull_meV_per_atom": 64, "magnetic_order": "antiferromagnetic"}, "notes_on_the_results": {"notes": ["It isn't an altermagnet, since a translation takes one spin's atoms to the other's, which makes the two spins' bands the same at every k-point. None of the orders that were searched is one."]}}